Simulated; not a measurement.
{"formula": "Nb2WSe2S4", "space_group": "Cm", "property": "band gap", "method": {"name": "HSE06, without phonons or spin–orbit coupling", "program": "dft", "known_error": "In our tests HSE06 left no gap in two magnets that are measured to have one of about 1 eV or more."}, "notes": ["The calculation keeps the crystal's symmetry, so it could miss a gap that needs orbitals or charges to order, or atoms to pair.", "Spin–orbit coupling, which is left out, can open a gap in a partly filled 4d or 5d shell.", "An atomic sphere holds only a third to three quarters of a 4d or 5d ion's spin."], "caution": "The crystal's structure or ground state is in some doubt; see the notes after the results.", "values": {"band_gap_eV": 0.0, "sizes_of_the_largest_moments_within_atomic_spheres_μB": {"Nb": 0.48}}, "structure": {"cell": {"a": 5.767, "b": 3.326, "c": 18.874, "beta": 95.89}, "sites": [["Nb", "2a", 0, 0, 0], ["Nb", "2a", 0.4365, 0, 0.3289], ["W", "2a", 0.2175, 0, 0.6629], ["Se", "2a", 0.8547, 0, 0.5748], ["Se", "2a", 0.9138, 0, 0.7509], ["S", "2a", 0.0767, 0, 0.2457], ["S", "2a", 0.1324, 0, 0.4122], ["S", "2a", 0.3041, 0, 0.9166], ["S", "2a", 0.3598, 0, 0.0831]], "relaxed_in": "r²SCAN+rVV10", "starting_structure": "a calculated one from the Alexandria database"}, "ground_state": {"method": "r²SCAN+rVV10", "program": "dft", "energy_above_hull_meV_per_atom": 34, "band_gap_eV": 0.0, "band_gap_with_spin_orbit_eV": 0.0, "magnetic_order": "antiferromagnetic"}, "notes_on_the_results": {"notes": ["The valence and conduction bands overlap, by at least 0.04 eV.", "The remaining notes are on the crystal's structure and ground state.", "The crystal's structure is within 0.1 Å of space group R3m.", "The crystal's relaxation began in space group P3m1 with 9 atoms in the primitive cell, and didn't keep that symmetry.", "DFT often gives a metal weak moments that the real one lacks, so this one's may not be real.", "The pattern of the opposed spins is in doubt, since the order that was lowest in rougher runs seems to lack a change of structure by which the ground state gained."]}, "run_times": {"this_property": ["HSE06 single point with band energies, 2 runs (36 atoms, 20 k-points, bands at 10 k-points, spin-polarised): 10 to 12 min each on 32 vCPUs (Intel Xeon).", "PBEsol+U single point, 5 runs (36 atoms, 10 k-points, spin-polarised): 53 s to 2.1 min each on 4 vCPUs (Intel Xeon), summing to 8.6 min.", "PBEsol+U search for the lowest filling of the orbitals (36 atoms, 10 k-points, spin-polarised, light settings): 2.5 min on 16 vCPUs (AMD EPYC).", "Together these used 13 vCPU-hours."]}}